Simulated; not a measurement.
{"formula": "Cu2MnIn", "space_group": "Fm-3m", "property": "relaxed structure and ground state", "method": {"name": "MS2", "program": "VASP 6.6.1", "in_general": "The crystal is relaxed with density functional theory in VASP, a plane-wave PAW code, using MS2, a meta-GGA functional, with spin. DFT starts from a learned potential's guess (PET-MAD or PET-OMat) where that lies near the starting structure, and from the starting structure too where the guess goes far. A few collinear magnetic orders are tried wherever a moment survives, and the relaxation keeps the starting symmetry unless such an order lowers it. All this is at 0 K, for perfectly ordered crystals, without zero-point energy, spin–orbit coupling, a Hubbard U or long-range dispersion forces. VASP gives the energies, forces and stresses, and our own optimiser moves the atoms and the cell, with the stress corrected for the finite cutoff. In our tests, runs on one structure settled in states up to 0.17 eV per atom apart, and volumes were up to 8% too small.", "caveats": ["In our tests on magnetic metals, MS2's runs in VASP on one structure settled in states up to 0.17 eV per atom apart."]}, "values": {"volume_Å3_per_atom": 14.38, "density_g_per_cm3": 8.57, "formation_energy_eV_per_atom": -0.022, "band_gap_eV": 0.0, "magnetic_order": "ferromagnetic", "net_spin_moment_μB_per_formula_unit": 3.95, "largest_atomic_spin_moment_μB": 3.83}, "structure": {"cell": {"a": 6.128}, "sites": [["Cu", "8c", 0.25, 0.25, 0.25], ["Mn", "4a", 0, 0, 0], ["In", "4b", 0.5, 0.5, 0.5]], "relaxed_in": "MS2", "starting_structure": "a measured one from the Crystallography Open Database", "before_relaxation": {"space_group": "Fm-3m", "cell": {"a": 6.187}, "sites": [["Cu", "8c", 0.25, 0.25, 0.25], ["Mn", "4a", 0, 0, 0], ["In", "4b", 0.5, 0.5, 0.5]]}}, "measured": ["Measured at an unlisted temperature: a = 6.187 Å (Physica Status Solidi, Sectio A: Applied Research 3, 959, 1970; COD 1524976). The relaxed volume is 2.8% smaller."], "notes_on_the_results": {"notes": ["Relaxed Cu₂MnIn: space group Fm-3m, 4 atoms in the primitive cell, 14.38 Å³ per atom, 8.57 g/cm³", "Neighbours: Cu has 4 Mn at 2.65 Å, 4 In at 2.65 Å and 6 Cu at 3.06 Å. Mn has 8 Cu at 2.65 Å and 6 In at 3.06 Å. In has 8 Cu at 2.65 Å and 6 Mn at 3.06 Å.", "Formation energy: −0.022 eV per atom, from fcc Cu (space group Fm-3m), antiferromagnetic distorted δ-Mn (space group I4/mmm, not its usual form) and tetragonal In (space group I4/mmm).", "Magnetism: ferromagnetic, with a net moment of 3.95 μB per formula unit (μ₀M = 0.800 T). The moments within atomic spheres, whose radii are about 0.4 of each atom's shortest bond and so grow with it, are Mn 3.83, In −0.04 μB.", "This is the lowest state found from five collinear starts. On the structure relaxed from parallel spins, rougher runs with fewer k-points give the states these energies in meV per Mn, by the share of Mn–Mn pairs that are opposed: parallel, 0; 2/3 at 4.33 Å and none at 6.12 Å, +64; 1/3 at 4.33 Å and 1/3 at 6.12 Å, +66; half at 4.33 Å and all at 6.12 Å, +156. With each relaxed and with the full k-points, the best other state lies 69 meV per Mn higher. The list leaves out further states, from +165 up.", "Band gap (MS2): none, so it is a metal. The density of states at the Fermi level, averaged over about 0.1 eV, is 0.35 per eV per atom. Its spin polarisation is 19%, in favour of the minority spin."]}, "run_times": {"this_calculation": ["VASP, MS2 single point, 5 runs (spin-polarised, light settings): from 1.7 min (4 atoms, 5×5×5 k-mesh) to 9.4 min (8 atoms, 216 k-points) on 4 vCPUs, summing to 26 min.", "VASP, MS2 single point, 3 runs (spin-polarised): from 7.2 min (8 atoms, 392 k-points) to 13 min (16 atoms, 128 k-points, light settings) on 16 vCPUs, summing to 32 min.", "The learned potential PET-OMat, finite-difference Hessian to precondition DFT's relaxation, 4 runs: from 11 s (8 atoms) to 15 s (4 atoms) on 4 vCPUs, summing to 50 s.", "VASP, MS2 relaxation, 4 runs (spin-polarised): from 4.2 min (4 atoms, 7×7×7 k-mesh, 3 steps) to 22 min (8 atoms, 392 k-points, 4 steps) on 16 vCPUs, summing to 52 min.", "VASP, MS2 single point with band energies (4 atoms, 12×12×12 k-mesh, bands at 72 k-points, spin-polarised): 3.9 min on 16 vCPUs (Intel Xeon).", "Together these used 25 vCPU-hours."]}}